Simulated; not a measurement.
{"formula": "Li6NpO6", "space_group": "R-3m", "property": "Mössbauer parameters", "of": {"nucleus": "237Np"}, "method": {"name": "r²SCAN", "program": "dft", "known_error": "In our tests its isomer shifts missed 6 measured ones by 6 mm/s on average, of a range of 92."}, "notes": ["The parameters are for atoms at rest. They are calculated with harder PAW data than usual. Velocities are for the γ ray of 59.54 keV. They are calculated without the U, on the structure and in the magnetic order that r²SCAN+U gave. The coupling is eQVzz, for the ground level's tabulated quadrupole moment Q of +3886 mb (Stone, IAEA, INDC(NDS)-0833, 2021).", "The isomer shift is against NpAl₂, from the density at the nucleus by a straight line that is fitted to the measured shifts of 6 sites. So few sites, of which only one is in a metal, make the known error itself unsure. The one of Np(VI) was missed by 16 mm/s when it was left out of the fit. We haven't compared this nucleus's calculated couplings with measured ones.", "Spin–orbit coupling is left out, which can move the gradients at and beside Np. In our tests it moved some heavy elements' by next to nothing, and Bi's in Bi₂Se₃ by over half.", "The gradients are those of the magnetic state, whose order, uneven filling of the orbitals or slight distortion can give a site a gradient or an asymmetry that the structure's symmetry forbids.", "The line was fitted to shifts from −57 to +35 mm/s, so one outside that range may be further off.", "The remaining notes are on the crystal's structure and ground state.", "The ground state's moments on neptunium are the spins alone, without the orbital moments that spin–orbit coupling brings. The real moments on neptunium, and their order, may be quite different, or they may vanish.", "With spin–orbit coupling a gap in r²SCAN+U is usually too narrow, so it needn't be nearer the real one than the gap without.", "r²SCAN+U can choose the wrong magnetic order, or give one to a crystal that really has none."], "caution": "The crystal's structure or ground state is in some doubt; see the notes after the results.", "structure": {"cell": {"a": 8.319, "c": 7.353}, "sites": [["Li", "18f", 0.354, 0, 0], ["Np", "3a", 0, 0, 0], ["O", "18h", 0.1232, 0.8768, 0.1464]], "relaxed_in": "r²SCAN+U (U = 1 eV on Np)", "starting_structure": "a calculated one, made by putting other elements into a structure from the Materials Project or the Crystallography Open Database and relaxing it with the learned potential PET-OMat"}, "values": {"sites": {"Np": {"isomer_shift_mm_per_s": -63, "quadrupole_coupling_mm_per_s": null}}}, "ground_state": {"method": "r²SCAN+U", "program": "dft", "energy_above_hull_meV_per_atom": 0, "magnetic_order": "antiferromagnetic", "kind_of_order_is_decided_in_this_method": false}, "notes_on_the_results": {"notes": ["At Np the calculation gives a quadrupole coupling eQVzz of +84.13 mm/s, from Vzz = +43.0 along c and η = 0, with Vzz in 10²¹ V/m².", "No quadrupole coupling is given as a value, since the f shell may be partly filled, and this calculation can't be relied on for which of its orbitals are filled.", "No hyperfine field is given, since at Np it usually comes mostly from the 5f electrons' orbital moment, which needs spin–orbit coupling.", "The remaining notes are on the crystal's structure and ground state.", "The magnetic order is undecided, since the lowest states are too close to rank with confidence.", "The gap depends on the order: in r²SCAN+U and on the same k-points, another state, with a net moment of 1.0 μB per formula unit, has a gap that is 0.10 eV narrower.", "The electrons with a U may settle in several states, and this is the lowest that a search found in this cell."]}, "run_times": {"this_property": ["r²SCAN single point (26 atoms, 50 k-points, spin-polarised): 46 s on 4 vCPUs (Intel Xeon).", "r²SCAN single point (26 atoms, 175 k-points, spin-polarised): 39 s on 16 vCPUs (Intel Xeon).", "r²SCAN single point with electric field gradients (26 atoms, 175 k-points, spin-polarised, 800 eV cutoff): 68 s on 16 vCPUs (Intel Xeon).", "Together these used 32 vCPU-minutes."]}}